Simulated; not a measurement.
{"formula": "Bi3FeMo2O12", "space_group": "C2/c", "property": "the electronic and static permittivities, Born charges and optical vibrations at Γ", "method": {"name": "the dielectric response, starting from the crystal as relaxed in LDA", "program": "our DFT code", "run_in": "LDA", "as_run": ["Our DFT code calculated the response to a field and the vibrations at Γ by perturbation theory in LDA, for the relaxed crystal, in its magnetic order and averaged over that order's domains."], "by_quantity": ["birefringence: LDA, of the electrons alone, at long wavelengths; in size", "refractive index: LDA, of the electrons alone, at long wavelengths"], "in_general": "Perturbation theory gives the electronic permittivity and, except in most magnets, the Born charges. Where it can't take the ground state's functional, another stands in. Harmonic vibrations give the ions' part. Against measurements, r²SCAN's electronic permittivity was typically 5% off (HSE06's 2%), at worst 31% high or 66% low, and the top frequency 3%. Across 120 crystals, r²SCAN's static permittivity was typically 4% off below 20, and 21% above. Our DFT code gives the electrons' response and force constants. A repeat uses VASP. Our own scripts take slopes where runs give only forces or Berry phases, impose symmetry and sum rules, find the modes, and apply Gonze and Lee's formulas."}, "notes": ["Our DFT code calculated the response to a field and the vibrations at Γ by perturbation theory in LDA, for the relaxed crystal, in its magnetic order and averaged over that order's domains."], "caution": "Some of these results are doubtful; see the notes after them.", "values": {"electronic_permittivity": 6.98, "static_permittivity": 25.4, "refractive_index": 2.642, "birefringence": 0.197, "lowest_optical_vibration_at_Γ_in_cm⁻¹": 53, "highest_vibration_at_Γ_without_the_longitudinal_shift_in_cm⁻¹": 879, "highest_vibration_at_Γ_with_the_longitudinal_shift_in_cm⁻¹": 884}, "structure": {"cell": {"a": 16.662, "b": 11.374, "c": 5.212, "beta": 107.94}, "sites": [["Bi", "4e", 0, 0.1448, 0.25], ["Bi", "8f", 0.1521, 0.3853, 0.4081], ["Fe", "4e", 0, 0.6244, 0.25], ["Mo", "8f", 0.1682, 0.1265, 0.9193], ["O", "8f", 0.0512, 0.29, 0.5354], ["O", "8f", 0.0877, 0.4557, -0.0002], ["O", "8f", 0.0903, 0.0424, 0.6848], ["O", "8f", 0.1149, 0.2076, 0.1151], ["O", "8f", 0.2201, 0.2127, 0.7399], ["O", "8f", 0.2459, 0.0384, 0.1466]], "relaxed_in": "LDA", "starting_structure": "a calculated one from the Materials Project"}, "notes_on_the_results": {"notes": ["Electronic permittivity ε∞, with the ions held: 6.36 along b, and from 7.18 to 7.40 in the plane of a and c, with a mean of 6.98. Well below the gap and above the vibrations, the mean gives a refractive index of 2.642, and the birefringence is 0.197. In LDA, whose gaps are usually too narrow, the least direct gap is only 1.07 eV, and spin–orbit coupling is left out, so the index and the figures that follow from it may be far off.", "Born charges in e, as means over directions, with their range over an element's sites: Bi +5.07 to +5.35, Fe +3.37, Mo +5.57, O −2.74 to −2.18.", "Static permittivity, with the ions free and the cell held: 25.1 along b, and from 24.9 to 26.1 in the plane of a and c, with a mean of 25.4. Of the 18.4 that the ions add to the mean, 3.11 comes from the vibration at 119 cm⁻¹ (kinetic energy 47% O, 34% Bi and 19% Mo) and 2.82 from that at 87 cm⁻¹ (39% Bi, 33% Mo and 28% O). The lowest vibration that adds 0.1 or more is at 75 cm⁻¹ (88% Bi), and adds 0.26. The polar vibrations' mean frequency, weighted by what each adds and taken over inverse squares, is 129 cm⁻¹.", "Optical vibrations at Γ, without the longitudinal shift, run from 53 to 879 cm⁻¹, and number 105. The lowest one's kinetic energy is 33% Bi, 32% O and 31% Mo, and the highest one's 98% O. With the field that a long polar wave brings, the highest frequency in any direction is 884 cm⁻¹, and that vibration's kinetic energy is 91% O."], "on_the_method": {"caveats": ["In LDA, whose gaps are usually too narrow, the least direct gap is only 1.07 eV, and spin–orbit coupling is left out, so the index and the figures that follow from it may be far off."]}}, "run_times": {"this_calculation": ["Our DFT code, LDA DFPT Γ-point phonons, permittivity and Born charges with their ground state (72 atoms, 24 k-points, 192-point k-mesh for the field's response in a reduced basis, spin-polarised): 14 h on 32 vCPUs (AMD EPYC)."]}}